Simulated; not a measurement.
{"formula": "Nd4O4Se3", "space_group": "Amm2", "property": "Bader charges", "method": {"name": "r²SCAN, with Bader's analysis of the density", "program": "our DFT code", "known_error": "In our tests on ten compounds of lanthanides with 4f in the core, our DFT code's charge on the lanthanide was 0.03 to 0.08 e higher than VASP's, and no other element's differed by more."}, "notes": ["Sites are numbered by element in the order of the structure's list, and are given only where an element's atoms differ by 0.05 e or more.", "A Bader charge is not an oxidation state: in a salt it's usually smaller, and in an alloy it also counts how the atoms share the space.", "Our own script averages the atoms' charges, and gives any maximum of the density on a bond between two like atoms of a non-metal or metalloid to those atoms.", "The remaining notes are on the crystal's structure and ground state.", "Nd is calculated as trivalent, with its 4f electrons held in the core, so their moment and levels are left out. Its PAW file is pslibrary's, regenerated with an added f projector that was set by agreement with VASP.", "The gap in r²SCAN is typically 20 to 30% too narrow, by our tests."], "structure": {"cell": {"a": 8.494, "b": 4.016, "c": 12.955}, "sites": [["Nd", "2a", 0, 0, 0], ["Nd", "2b", 0.5, 0, 0.017], ["Nd", "4c", 0.2367, 0, 0.6827], ["O", "2a", 0, 0, 0.5875], ["O", "2b", 0.5, 0, 0.6151], ["O", "4c", 0.244, 0, 0.087], ["Se", "2a", 0, 0, 0.3112], ["Se", "4c", 0.3541, 0, 0.3551]], "relaxed_in": "r²SCAN", "starting_structure": "a measured one from the Crystallography Open Database"}, "values": {"mean_charges_e": {"Nd": 2.1, "O": -1.4, "Se": -0.94}, "charges_of_unlike_sites_e": {"Se1": -1.23, "Se2": -0.79}, "mean_basin_volumes_Å3": {"Nd": 17.8, "O": 14.4, "Se": 30.8}}, "ground_state": {"method": "r²SCAN", "program": "our DFT code", "energy_above_hull_meV_per_atom": 0, "magnetic_order_without_4f_moments": "none"}, "run_times": {"this_property": ["Our DFT code, r²SCAN single point with Bader charges (11 atoms, 162 k-points): 34 s on 4 vCPUs (AMD EPYC)."]}}